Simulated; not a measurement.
{"fragment": "CH3C", "formula": "C2H3", "face": "Ti₅Si₃(0001)", "about": "Part of a network of reactions for the thermal atomic layer deposition of Ti5Si3 on itself. The slab was cut from the crystal at rev-vdW-DF2's lattice (a = 7.444, c = 5.105 Å), and is 7.7 Å thick, with its lowest 53% of atoms held and Si and Ti outermost. In rev-vdW-DF2 it had the lowest surface energy of 13 endings of 3 low-index faces that aren't polar, each in its smallest cell, at chemical potentials midway between those of the film's equilibria with its two neighbouring solids. It's a magnet in rev-vdW-DF2, with up to 0.3 μB on an atom, and the learned potentials that proposed its structures take no spin. In rev-vdW-DF2's tests of this slab with Cl, CO and an adatom, a finer k-mesh than the energies' moved an energy of adsorption by up to 0.005 eV (0.2%), and more held layers by 0.08 eV (3.8%), where the percentages are of those energies' mean size. The moments lie in the slab's held underside, and the calculated crystal has none. They vary by a few μB a cell with the method and the k-mesh, at little cost in energy. r²SCAN+rVV10 would make the clean slab a stronger magnet, and 10 meV an atom lower than without spin, but that state isn't used.", "method": "Plane-wave PAW DFT. rev-vdW-DF2 made the structures and vibrations, from starts that learned potentials proposed, and r²SCAN+rVV10, optB88-vdW and RPBE are single points on those structures. optB88-vdW is close kin to rev-vdW-DF2, so their agreement shows little, and RPBE has no dispersion, so it binds large fragments too weakly. A star marks what is adsorbed. Each fragment is alone in its cell on a clean face, where a film that grows is crowded and rough. Energies are electronic, with no zero-point energy unless they say so. The slab is Ti54Si36, with its lowest 48 atoms held, in a cell of 1.44 nm² by 25 Å, with a dipole correction. Its k-mesh is 2×2 shifted for structures and 3×3 shifted for energies, which are extrapolated from a Gaussian smearing of 0.2 eV. Each energy had a search for lower electronic states. rev-vdW-DF2's also tested for a magnet, and the other methods have spin only where it found one. Free molecules and solids were relaxed in rev-vdW-DF2 too, in cells and meshes of their own, and each method has one cutoff for them and the slab. Atoms count as bonded within 1.22 times the sum of their covalent radii plus 0.1 Å, and hollows of different stacking aren't told apart. Wavenumbers are with the slab held still, so by the reduced mass the stretch of a bond to one of its atoms is too low, by up to about half where that atom is much the lighter.", "search": "The learned potential PET-MAD relaxed 40 starts, which were made by docking it at random sites. It then tried 16 changes to the lowest. Another learned potential relaxed 96 more starts. DFT relaxed 3 of the proposed structures.", "known_errors": ["Against 9 binding energies of H, O and small molecules on Ru, Rh and Ir, derived from measurements, the mean absolute error was 0.33 eV (29% of the mean size) in rev-vdW-DF2, 0.49 (43%) in r²SCAN+rVV10, 0.33 (29%) in optB88-vdW and 0.29 (25%) in RPBE. In rev-vdW-DF2, all of them were too strong. RPBE's error is mostly that of NH₃ and two alkanes, which it binds too weakly or not at all. In rev-vdW-DF2, 7 differences between them of over 0.2 eV (0.61 on average) were 25% off, and 100% had the right sign. So rev-vdW-DF2 missed our pass mark (0.2 eV and 25%, with differences under 50% off and 85% right in sign). Trends between faces are barely tested. No measured case had a halogen, a precursor or a large ligand, or was on Mo or a compound.", "A random 75 early fragments were searched again, about three times as hard and from another seed. In rev-vdW-DF2 that found a state over 0.1 eV lower (3% of a mean formation energy) in 6 of them, by at most 0.8 eV. The larger ones among them had had about 50 to 65 starts on PET-MAD, where later ones have 112."], "formation_energy_eV": {"reaction": "2 CH4(g) → CH3C* + 2.5 H2(g)", "rev-vdW-DF2": 0.68, "r²SCAN+rVV10": 0.82, "optB88-vdW": 0.71, "RPBE": 1.52, "range": "0.84 eV, 90% of their mean size (0.14 eV without RPBE)", "signs": "agree"}, "in_rev-vdW-DF2": {"bonded": "C to 1 Si and 3 Ti; C to 1 Ti; H to 1 Ti", "bonds_to_the_slab_Å": {"C1–Ti(s)": [1.98, 2.05, 2.62], "C1–Si(s)": [2.21], "C2–Ti(s)": [2.46], "H3–Ti(s)": [2.09]}, "own_bonds_Å": {"C1–C2": 1.5, "C2–H3": 1.15, "C2–H4": 1.1, "C2–H5": 1.1}, "bader_charge_e": -1.23, "bader_charges_e": {"C1": -1.2, "C2": -0.03, "H3": -0.06, "H4": 0.04, "H5": 0.03}, "work_function_eV": {"clean": 4.54, "with_it": 4.33}, "d_band_centre_of_the_bonded_atoms_when_clean_eV": 0.95, "moment_of_the_cell_μB": {"clean": 2.07, "with_it": 2.95}, "largest_move_of_a_slab_atom_Å": 0.34, "wavenumbers_cm-1": "133 232 249 351 379 491 957 988 1069 1317 1389 1477 2446 2932 2981", "poses_and_their_eV_above_it_on_the_structures_mesh": [["C to 1 Si and 3 Ti; C to 1 Ti; H to 1 Ti", 0.0], ["C to 2 Si and 2 Ti", 1.17]], "structure_Å": "C1 0.00 0.00 0.94; C2 0.44 -0.75 2.17; H3 0.97 -1.74 1.94; H4 -0.39 -1.04 2.82; H5 1.18 -0.19 2.76; Ti(s) 0.79 -1.56 -0.13; Ti(s) -0.90 1.38 -0.16; Ti(s) 2.05 1.16 -0.22; Si(s) -1.71 -1.01 -0.01"}, "doubts": ["Some of these results are doubtful; see the notes after them."], "notes_on_the_results": {"doubts": ["It has no spin in r²SCAN+rVV10, which would make the slab a stronger magnet. Its energy includes rev-vdW-DF2's change with spin less the clean slab's, of -0.02 eV.", "It had the program's warning on its electronic state: unconfirmed state."]}, "run_times": ["a search for a fragment's poses with the learned potential PET-MAD (95 atoms): 290 s on 16 vCPUs (Intel Xeon).", "relaxations with a learned potential, and not DFT (95 atoms): 11 s on one shared H100.", "rev-vdW-DF2 relaxation of a slab, 4 runs (90 to 95 atoms): 360 to 1,311 s each on 16 vCPUs (AMD EPYC, Intel Xeon).", "rev-vdW-DF2 single point on a slab, with a search for lower electronic states, 5 runs (90 to 95 atoms): 38 to 9,352 s each on 16 vCPUs (AMD EPYC, Intel Xeon).", "r²SCAN+rVV10 single point on a slab, with a search for lower electronic states, 2 runs (90 to 95 atoms): 176 to 334 s each on 16 vCPUs (AMD EPYC, Intel Xeon).", "optB88-vdW single point on a slab, with a search for lower electronic states, 2 runs (90 to 95 atoms): 889 to 1,879 s each on 16 vCPUs (AMD EPYC).", "RPBE single point on a slab, with a search for lower electronic states, 2 runs (90 to 95 atoms): 1,175 to 1,769 s each on 16 vCPUs (AMD EPYC, Intel Xeon).", "rev-vdW-DF2 force constants of an adsorbate by finite differences in the DFT code (95 atoms): 1,606 s on 16 vCPUs (AMD EPYC)."]}